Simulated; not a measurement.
{"formula": "Y3Zn2Ga4", "space_group": "C2/m", "property": "relaxed structure and formation energy", "method": {"name": "r²SCAN", "program": "dft", "known_error": "On alloys and other crystals with few anions or none in our tests, it missed measured formation enthalpies by 0.05 eV per atom and volumes by 1.5% on average. Its competing phases and elements may have used any of our builds. Put on one zero, their energies agreed within 0.13 meV per atom in nine of ten, but about one magnetic run in fifty ended in another state."}, "notes": ["A learned potential took the relaxation's first steps, and DFT finished it. No distortion of lower symmetry was looked for, except any that an order of spins or orbitals brings, so the crystal may be unstable against one.", "The hull is built from a list of measured and predicted phases of these elements, in the same method. Most of those were relaxed by a learned potential and then loosely by DFT, which in a few left the potential's cell as it was.", "In our tests the cohesive energies of 22 transition metals missed by 0.4 eV per atom on average, and a compound carries its elements' errors in proportion.", "The states at the Fermi level are averaged over about 0.1 eV.", "A label such as Y1 counts that element's sites, in the structure's order.", "The formation energy is relative to hcp Y (ferromagnetic in r²SCAN, unlike the real metal; the moments lower that metal by about 40 meV per Y atom), hcp Zn and α-Ga.", "Our list of phases has no other structure of this formula, so none was compared."], "structure": {"cell": {"a": 10.623, "b": 4.31, "c": 8.367, "beta": 108.23}, "sites": [["Y", "2a", 0, 0, 0], ["Y", "4i", 0.3341, 0, 0.3321], ["Zn", "4i", 0.3887, 0, 0.7201], ["Ga", "4i", 0.0652, 0, 0.3984], ["Ga", "4i", 0.2907, 0, 0.9544]], "relaxed_in": "r²SCAN", "before_relaxation": {"source": "a calculated one from the Alexandria database", "space_group": "C2/m", "cell": {"a": 10.616, "b": 4.379, "c": 8.427, "beta": 109.64}, "sites": [["Y", "2a", 0, 0, 0], ["Y", "4i", 0.3306, 0, 0.3333], ["Zn", "4i", 0.3963, 0, 0.7263], ["Ga", "4i", 0.064, 0, 0.3982], ["Ga", "4i", 0.2936, 0, 0.9583]]}}, "values": {"formation_energy_eV_per_atom": -0.685, "energy_above_hull_meV_per_atom": 24, "cohesive_energy_eV_per_atom": 3.65, "band_gap_eV": 0.0, "states_at_fermi_level_per_eV_per_atom": 0.46, "unenhanced_sommerfeld_coefficient_mJ_per_K2_per_mol_of_atoms": 1.09, "density_g_per_cm3": 6.17, "volume_Å3_per_atom": 20.21, "magnetic_order": "none", "dimensions_of_bonding": 3, "is_polar": false, "nearest_neighbours_Å": {"Zn–Ga": 2.48, "Y–Ga": 3.03}, "neighbours": {"Y1": "8 Ga (4 at 3.03, 2 at 3.19 and 2 at 3.23 Å) and 4 Zn at 3.13 Å", "Y2": "8 Ga at 3.05 to 3.19 Å and 4 Zn (2 at 3.11 and 2 at 3.13 Å)", "Zn": "3 Ga (2 at 2.48 and 1 at 2.49 Å) and 6 Y (2 at 3.11 and 4 at 3.13 Å)", "Ga1": "2 Zn at 2.48 Å, 1 Ga at 2.51 Å and 6 Y at 3.06 to 3.19 Å", "Ga2": "1 Zn at 2.49 Å, 2 Ga at 2.53 Å and 6 Y at 3.03 to 3.23 Å"}, "shortest_distances_of_other_pairs_Å": {"Y–Y": 3.76}, "lowest_mixture_of_other_formulas": [{"formula": "YZnGa", "space_group": "P6_3mc", "share_of_atoms": 0.667, "formation_energy_eV_per_atom": -0.677, "structure_is_by_analogy": true}, {"formula": "YGa2", "space_group": "P6/mmm", "share_of_atoms": 0.333, "formation_energy_eV_per_atom": -0.773, "structure_is_from": "the Materials Project"}], "energy_above_that_mixture_meV_per_atom": 24}, "notes_on_the_results": {"notes": ["The relaxed crystal is itself among the listed phases, one from Alexandria.", "No lower state came from starting with parallel or opposed spins."]}, "run_times": {"relaxation_and_ground_state": ["The learned potential PET-MAD, first guess at the structure, which DFT may not use (9 atoms): 12 s on 4 vCPUs (AMD EPYC).", "r²SCAN single point, 4 runs (9 atoms): from 13 s (192 k-points, light settings) to 18 s (60 k-points, spin-polarised) on 4 vCPUs (AMD EPYC), summing to 58 s.", "r²SCAN single point, 9 runs: from 8 s (9 atoms, 192 k-points, spin-polarised, light settings) to 14 s (18 atoms, 120 k-points, spin-polarised, light settings) on 16 vCPUs (AMD EPYC), summing to 92 s.", "r²SCAN relaxation (9 atoms, 240 k-points, 7 steps): 18 s on 16 vCPUs (AMD EPYC).", "r²SCAN single point with band energies (9 atoms, 240 k-points, bands at 369 k-points): 8 s on 16 vCPUs (AMD EPYC).", "Together these used 36 vCPU-minutes."]}}